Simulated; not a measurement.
{"conductor": "Ru (hcp)", "boundary": "(10-13)[1-210] symmetric tilt boundary", "disorientation_deg": 62, "guest": "Ag", "series": ["The resistance that guests add to the (10-13)[1-210] symmetric tilt boundary of Ru (hcp)", "The resistance that Ag adds to conductors' grain boundaries"], "method": "Landauer transmission at zero bias between two semi-infinite perfect crystals, from plane-wave PAW DFT in our DFT code, in r²SCAN, PBEsol and LAK (the meta-GGA of Lebeda, Aschebrock and Kümmel), all on one structure. The junction's potential comes from a slab of 78 atoms, with about 15 Å or more of each crystal, k-points that span 38 Å or more, a Gaussian smearing of 0.1 eV and no search for lower electronic states. Each crystal's potential comes from a bulk run of its own. The plane waves fade out smoothly around 450 eV in r²SCAN, 360 eV in PBEsol and 570 eV in LAK. The conductance per area, G, is averaged over the electrons' energies at 300 K, with the atoms at rest, and is summed over 1,028 inequivalent k-points in r²SCAN, which the program refined. With G₁ and G₂ the perfect crystals' ballistic conductances, the specific resistance is 1/G − (1/G₁ + 1/G₂)/2, a formula that takes the arriving electrons' directions to be randomised. 1 fΩ m² is 10⁻¹⁵ Ω m². Those sizes and methods are of the cell with 4.5 guests per nm². The clean boundary has the same cutoffs, in its own repeat.", "structure_found_by": "The clean boundary is flat, ordered and at 0 K. 1,768 trials on interatomic potentials, ranked by the learned potential PET-MAD, proposed its forms. r²SCAN relaxed the best in a periodic bicrystal, whose boundaries are about 13 Å apart, and this is the lowest that ended soundly, or the simplest that ties with it. It was then set between two perfect crystals at r²SCAN's lattice, which were held at the offset of that bicrystal's grains, and r²SCAN relaxed the 18 Å between them again, in a slab with about 7 Å or more of each. At 1.5 guests per nm², a learned potential proposed the guest's sites, r²SCAN relaxed 6 of them, and the lowest sound one was taken. Each denser cell starts from that site in a smaller repeat, with no new search, so it needn't be the lowest form at its coverage, and whether it would form wasn't calculated. Every cell was relaxed as a bicrystal with guests at one of its two boundaries, whose grains could part and slide, and then between perfect crystals as the clean one was. The guests are an ordered array, and not a random one. The dilute guest had no moment over 0.1 μB, so no cell has spin.", "tests": "On 15 ordered grain boundaries in 11 conductors, 25 Å of each crystal in the slab changed the resistance by at most 0.5%. Relaxing a region about 10 Å thicker around each of those boundaries changed its resistance by at most 2%. As a second code, SIESTA with TBtrans repeated 200 of our smaller ordered boundaries in PBEsol, on the same structures and by the same formula. Of those, 95 had a guest, and 183 were drawn at random. It gave no result on 2 more. Our DFT code's whole resistance differed from SIESTA's by a median 1.3%, and by at most 20%. In seven null tests, in which the guest was the host's own atom in a shaken supercell, the resistance came within 1.5% of the clean boundary's, and our margin for a real change is twice that. Without the refined run, what the guests add in the main method moved by a median 0.2% of the clean boundary's resistance, and by at most 3%, in 51 cells of 19 cases. A null test at copper's coherent twin was then 3.6% off, so without that run the margin is 7% at a boundary that reflects under a tenth.", "lab_check": "We found no usable measurement of what a known amount of an impurity adds to a boundary's resistance. On elemental metals' clean boundaries this method missed its lab check, as in earlier studies, since real polycrystals resisted up to several times as much.", "the_dilute_site": {"about": "In r²SCAN, PBEsol and RPBE, on r²SCAN's structures, scaled to each method's lattice, at a fixed length and at 0 K. A negative energy favours the boundary over the guest's lowest site in the bulk. In 20 tests, twice the area moved such an energy by about 0.04 eV on average (3 to 6% of the mean size), and by 0.2 eV at most. The lab check above isn't of these energies.", "sort": "in place of Ru", "distance_from_the_boundary's_plane_A": 0.0}, "by_coverage": [{"guests_per_nm2": 1.5, "guests'_spacing_along_their_rows_and_between_those_A": [8.1, 8.2], "doubts": ["Some of these results are doubtful; see the notes after them."], "results": {"r²SCAN": {"specific_resistance_fOhm_m2": 0.397, "conductance_per_fOhm_m2": 1.036, "perfect_crystal's_ballistic_conductance_per_fOhm_m2": 1.76, "percent_of_channels_reflected": 41.2, "program's_estimate_of_the_k_sum's_error_in_the_conductance_percent": 0.7}, "PBEsol": {"specific_resistance_fOhm_m2": 0.399, "conductance_per_fOhm_m2": 1.031, "perfect_crystal's_ballistic_conductance_per_fOhm_m2": 1.75, "percent_of_channels_reflected": 41.1, "program's_estimate_of_the_k_sum's_error_in_the_conductance_percent": 0.7}, "LAK": {"specific_resistance_fOhm_m2": 0.399, "conductance_per_fOhm_m2": 1.037, "perfect_crystal's_ballistic_conductance_per_fOhm_m2": 1.77, "percent_of_channels_reflected": 41.4, "program's_estimate_of_the_k_sum's_error_in_the_conductance_percent": 0.8}}, "clean_boundary's_specific_resistance_fOhm_m2": {"r²SCAN": 0.319, "PBEsol": 0.32, "LAK": 0.319}, "added_resistance_fOhm_m2": {"r²SCAN": 0.079, "PBEsol": 0.079, "LAK": 0.081}, "added_as_percent_of_the_clean": {"r²SCAN": 25, "PBEsol": 25, "LAK": 25}, "agreement": "All 3 methods with a value have it raise the resistance, by 25%.", "in_r²SCAN": {"guest's_neighbours_within_1.25_times_its_shortest_bonds_A": {"Ru": [2.77, 2.77, 2.77, 2.77, 2.79, 2.79, 2.79, 2.79, 2.81, 2.81, 2.81, 2.81]}, "widening_over_the_clean_boundary_A": 0.04, "grains'_slide_from_the_start_A": 0.0, "largest_change_in_a_distance_under_3.5_A_from_the_start_A": 0.01, "guest's_Bader_charge_e": -0.1}, "notes_on_the_results": {"doubts": ["In r²SCAN and PBEsol and LAK this cell or the clean one lacks the second, refined self-consistent run, so their difference is less sure.", "In the transmission's longer slab r²SCAN leaves a force of 0.15 eV/Å on a relaxed atom."]}}, {"guests_per_nm2": 2.25, "guests'_spacing_along_their_rows_and_between_those_A": [5.4, 8.2], "doubts": ["Some of these results are doubtful; see the notes after them."], "results": {"r²SCAN": {"specific_resistance_fOhm_m2": 0.458, "conductance_per_fOhm_m2": 0.9743, "perfect_crystal's_ballistic_conductance_per_fOhm_m2": 1.76, "percent_of_channels_reflected": 44.6, "program's_estimate_of_the_k_sum's_error_in_the_conductance_percent": 0.9}, "PBEsol": {"specific_resistance_fOhm_m2": 0.458, "conductance_per_fOhm_m2": 0.971, "perfect_crystal's_ballistic_conductance_per_fOhm_m2": 1.75, "percent_of_channels_reflected": 44.5, "program's_estimate_of_the_k_sum's_error_in_the_conductance_percent": 0.9}, "LAK": {"specific_resistance_fOhm_m2": 0.461, "conductance_per_fOhm_m2": 0.9734, "perfect_crystal's_ballistic_conductance_per_fOhm_m2": 1.77, "percent_of_channels_reflected": 44.9, "program's_estimate_of_the_k_sum's_error_in_the_conductance_percent": 0.9}}, "clean_boundary's_specific_resistance_fOhm_m2": {"r²SCAN": 0.319, "PBEsol": 0.32, "LAK": 0.319}, "added_resistance_fOhm_m2": {"r²SCAN": 0.139, "PBEsol": 0.138, "LAK": 0.142}, "added_as_percent_of_the_clean": {"r²SCAN": 44, "PBEsol": 43, "LAK": 45}, "agreement": "All 3 methods with a value have it raise the resistance, by 43% to 45%.", "in_r²SCAN": {"guest's_neighbours_within_1.25_times_its_shortest_bonds_A": {"Ru": [2.7, 2.71, 2.77, 2.77, 2.79, 2.79, 2.79, 2.79, 2.81, 2.81, 2.81, 2.81]}, "widening_over_the_clean_boundary_A": 0.06, "grains'_slide_from_the_start_A": 0.0, "largest_change_in_a_distance_under_3.5_A_from_the_start_A": 0.11, "guest's_Bader_charge_e": -0.09}, "notes_on_the_results": {"doubts": ["In r²SCAN and PBEsol and LAK this cell or the clean one lacks the second, refined self-consistent run, so their difference is less sure.", "In the transmission's longer slab r²SCAN leaves a force of 0.14 eV/Å on a relaxed atom."]}}, {"guests_per_nm2": 4.5, "guests'_spacing_along_their_rows_and_between_those_A": [2.7, 8.2], "doubts": ["Some of these results are doubtful; see the notes after them."], "results": {"r²SCAN": {"specific_resistance_fOhm_m2": 0.519, "conductance_per_fOhm_m2": 0.9202, "perfect_crystal's_ballistic_conductance_per_fOhm_m2": 1.76, "percent_of_channels_reflected": 47.7, "program's_estimate_of_the_k_sum's_error_in_the_conductance_percent": 0.7}, "PBEsol": {"specific_resistance_fOhm_m2": 0.517, "conductance_per_fOhm_m2": 0.9182, "perfect_crystal's_ballistic_conductance_per_fOhm_m2": 1.75, "percent_of_channels_reflected": 47.4, "program's_estimate_of_the_k_sum's_error_in_the_conductance_percent": 0.6}, "LAK": {"specific_resistance_fOhm_m2": 0.525, "conductance_per_fOhm_m2": 0.9168, "perfect_crystal's_ballistic_conductance_per_fOhm_m2": 1.77, "percent_of_channels_reflected": 48.1, "program's_estimate_of_the_k_sum's_error_in_the_conductance_percent": 0.8}}, "clean_boundary's_specific_resistance_fOhm_m2": {"r²SCAN": 0.319, "PBEsol": 0.32, "LAK": 0.319}, "added_resistance_fOhm_m2": {"r²SCAN": 0.2, "PBEsol": 0.197, "LAK": 0.206}, "added_as_percent_of_the_clean": {"r²SCAN": 63, "PBEsol": 61, "LAK": 65}, "agreement": "All 3 methods with a value have it raise the resistance, by 61% to 65%.", "in_r²SCAN": {"guest's_neighbours_within_1.25_times_its_shortest_bonds_A": {"Ag": [2.7, 2.7], "Ru": [2.78, 2.78, 2.83, 2.83, 2.83, 2.83, 2.86, 2.86, 2.86, 2.86]}, "widening_over_the_clean_boundary_A": 0.12, "grains'_slide_from_the_start_A": 0.01, "largest_change_in_a_distance_under_3.5_A_from_the_start_A": 0.07, "guest's_Bader_charge_e": -0.07}, "notes_on_the_results": {"doubts": ["In r²SCAN and PBEsol and LAK this cell or the clean one lacks the second, refined self-consistent run, so their difference is less sure.", "In the transmission's longer slab r²SCAN leaves a force of 0.14 eV/Å on a relaxed atom."]}}], "the_boundary": {"about": "In r²SCAN, for the clean boundary in the periodic bicrystal. A bond joins atoms within 3.24 Å. An atom is disturbed if its neighbours lie, as a root mean square, over a tenth of the shortest bond from their places in either grain.", "lattice_constants_A": [2.704, 2.704, 4.262], "energy_J_m2": 0.772, "excess_volume_A3_per_A2": 0.11, "repeat's_area_A2": 22.2, "the_boundary's_plane_is": "a mirror", "disturbed_atoms_per_nm2": 18.0, "net_bonds_missing_per_nm2": 4.5, "shortest_distances_A": {"bicrystal": {"Ru–Ru": 2.51}, "bulk": {"Ru–Ru": 2.64}}}, "structure_at_4.5_guests_per_nm2": {"guest's_place_among_the_atoms_between_counted_from_0": 15, "repeat_in_the_plane_A": [[2.7041, 0.0, 0.0], [-1.3521, 8.2173, 0.0]], "lower_crystal": {"fills_the_heights_below_A": 4.309, "vectors_A": [[-2.7041, 0.0, 0.0], [1.3521, -8.2173, 0.0], [-1.3521, 2.0022, 1.2147]], "atoms_A": [["Ru", 0.676, 3.33, 5.018], ["Ru", 2.028, 2.892, 7.245]]}, "atoms_between_A": [["Ru", 0.676, 7.098, 4.814], ["Ru", 0.676, 3.325, 5.022], ["Ru", 0.676, 0.884, 6.024], ["Ru", -0.676, 5.321, 6.237], ["Ru", 2.028, 2.889, 7.249], ["Ru", 0.676, 7.335, 7.439], ["Ru", 0.676, 4.876, 8.46], ["Ru", 0.676, 1.111, 8.67], ["Ru", -0.676, 6.877, 9.643], ["Ru", 2.028, 3.11, 9.912], ["Ru", 2.028, 0.69, 10.9], ["Ru", 0.676, 5.156, 11.063], ["Ru", 0.676, 2.648, 12.126], ["Ru", -0.676, 7.158, 12.233], ["Ru", 2.028, 0.866, 13.538], ["Ag", -0.676, 4.698, 13.538], ["Ru", -0.676, 7.158, 14.842], ["Ru", 0.676, 2.648, 14.95], ["Ru", 0.676, 5.156, 16.012], ["Ru", 2.028, 0.69, 16.175], ["Ru", 2.028, 3.11, 17.164], ["Ru", -0.676, 6.877, 17.433], ["Ru", 0.676, 1.111, 18.406], ["Ru", 0.676, 4.876, 18.615], ["Ru", 0.676, 7.335, 19.637], ["Ru", 2.028, 2.889, 19.827], ["Ru", -0.676, 5.321, 20.838], ["Ru", 0.676, 0.884, 21.051], ["Ru", 0.676, 3.326, 22.054], ["Ru", 0.676, 7.098, 22.262]], "upper_crystal": {"fills_the_heights_above_A": 22.766, "vectors_A": [[2.7041, 0.0, 0.0], [-1.3521, 8.2173, 0.0], [1.3521, -2.0022, 1.2147]], "atoms_A": [["Ru", 0.676, 4.894, 18.616], ["Ru", -0.676, 5.333, 20.842]]}}, "run_times": ["r²SCAN relaxation between two leads, in our DFT code (54 atoms): 9 s on one H200.", "r²SCAN relaxation of a bicrystal and its third vector, in our DFT code, 4 runs (88 to 132 atoms): 27 to 151 s each on 32 vCPUs (AMD EPYC, AMD EPYC 9755).", "r²SCAN relaxation between two leads, in our DFT code, 3 runs (54 to 162 atoms): 89 to 553 s each on 32 vCPUs (AMD EPYC 9755).", "r²SCAN transmission in our DFT code (234 atoms): 299 s on one H100.", "PBEsol transmission in our DFT code, 2 runs (78 to 234 atoms): 48 to 236 s each on one H100.", "LAK transmission in our DFT code, in which at least one calculation stopped for want of memory (234 atoms): 2,168 s on 32 vCPUs (Intel Xeon).", "LAK transmission in our DFT code (234 atoms): 408 s on one H100.", "r²SCAN transmission in our DFT code, 3 runs (78 to 156 atoms): 558 to 2,204 s each on 32 vCPUs (Intel Xeon).", "LAK transmission in our DFT code, 3 runs (78 to 156 atoms): 797 to 10,738 s each on 32 vCPUs (AMD EPYC 9755, Intel Xeon).", "PBEsol transmission in our DFT code, 2 runs (78 to 156 atoms): 643 to 1,823 s each on 32 vCPUs (AMD EPYC).", "r²SCAN relaxation of a bicrystal and its third vector, in our DFT code, 2 runs (44 atoms): 54 to 98 s each on 16 vCPUs (AMD EPYC, Intel Xeon)."]}